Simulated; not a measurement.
{"formula": "AgGaS2", "space_group": "I-42d", "property": "sound speeds, the Debye temperature, and rough estimates of the thermal conductivity", "method": {"name": "Christoffel's equation for sound, starting from the crystal as relaxed in revTPSS", "program": "VASP 6.6.1", "in_general": "The elastic constants, from strained cells in the ground state's own method, give the speeds and the Debye temperature. Cahill's model gives the conductivity of a glass, and Slack's formula a rough one for the crystal, with no scattering calculated and the anharmonicity guessed from Poisson's ratio. In our test on 51 measured crystals, with r²SCAN's elastic constants, Slack's was typically off by a factor of 2.6, either way. The ground state's own program gives the stresses. Our own scripts fit the elastic constants to them, and apply the published formulas."}, "caution": "Some of these results are doubtful; see the notes after them.", "values": {"longitudinal_sound_speed_of_a_polycrystal_in_km/s": null, "shear_sound_speed_of_a_polycrystal_in_km/s": null, "Debye_mean_of_the_sound_speeds_in_km/s": null, "highest_sound_speed_in_any_direction_in_km/s": null, "lowest_sound_speed_in_any_direction_in_km/s": null, "acoustic_impedance_of_a_polycrystal_in_MRayl": null, "Debye_temperature_from_the_elastic_constants_in_K": null, "least_lattice_thermal_conductivity_at_300_K_by_Cahill's_model_in_W/(m_K)": null, "lattice_thermal_conductivity_at_300_K_by_Slack's_formula_in_W/(m_K)": null}, "structure": {"cell": {"a": 5.779, "c": 10.387}, "sites": [["Ag", "4a", 0, 0, 0], ["Ga", "4b", 0, 0, 0.5], ["S", "8d", 0.2875, 0.25, 0.125]], "relaxed_in": "revTPSS", "starting_structure": "a measured one from the Crystallography Open Database"}, "notes_on_the_results": {"notes": ["Sound, from the elastic constants by VASP's revTPSS: there are no speeds to give.", "Stiffness: a strain of about 1% moves atoms by up to 0.21 Å, too far for the stresses to be taken as linear in it, so there are no reliable elastic constants. The crystal is very soft along that motion, or unstable. Atoms of the site Ag move furthest, one of them roughly along [210], under the strain ε₂ = −1%, ε₅ = +1.5% (x along a and y in the plane of a and b).", "A linear fit to the stresses all the same gives, in GPa, C₁₁ = 80.2, C₁₂ = 49.1, C₁₃ = 53.5, C₃₃ = 70.2, C₄₄ = −7.0, C₆₆ = 29.3 (atoms relaxed under strains of about 1%, x along a and y in the plane of a and b). By those the crystal would be mechanically unstable. These numbers may be far off, and don't count as results."]}, "run_times": {"this_calculation": ["The learned potential PET-OMat, finite-difference Hessian to precondition DFT's relaxation, 4 runs (8 atoms): 9 to 10 s each on 4 vCPUs (Intel Xeon), summing to 37 s.", "VASP, revTPSS relaxation in a fixed cell for the elastic constants, 4 runs (8 atoms, 5×5×5 k-mesh): from 3.2 min (3 steps) to 17 min (14 steps) on 16 vCPUs, summing to 40 min.", "Together these used 11 vCPU-hours."]}}